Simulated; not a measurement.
{"formula": "Cs2HgBiH", "space_group": "P2_1/m", "property": "relaxed structure and formation energy", "method": {"name": "r²SCAN+rVV10", "program": "our DFT code"}, "notes": ["A learned potential took the relaxation's first steps, and DFT finished it. No distortion of lower symmetry was looked for, except any that an order of spins or orbitals brings, so the crystal may be unstable against one.", "The values with spin–orbit coupling rest on a further run, with no atom moved. All the others leave it out. In our tests on six compounds, our DFT code and VASP differed by 0.01 eV per atom on average in the coupling's effect on the formation energy.", "The hull is built from a list of measured and predicted phases of these elements, in the same method. Most of those were relaxed by a learned potential and then loosely by DFT, which in a few left the potential's cell as it was.", "Without spin–orbit coupling, which lowers free atoms of Tl, Pb, Bi and Po, the cohesive energy is too high.", "The formation energy leaves out zero-point energy, which matters with so much hydrogen.", "A label such as Cs1 counts that element's sites, in the structure's order.", "Our list of phases has no other structure of this formula, so none was compared.", "Without spin–orbit coupling, a narrow gap in r²SCAN+rVV10 of a compound of Sb, Te, Hg or Tl can be too wide as well as too narrow."], "values": {"formation_energy_eV_per_atom": -0.375, "energy_above_hull_meV_per_atom": 14, "cohesive_energy_eV_per_atom": 1.81, "band_gap_eV": 0.81, "gap_is_direct": false, "least_direct_gap_eV": 0.86, "density_g_per_cm3": 5.83, "volume_Å3_per_atom": 38.52, "magnetic_order": "none", "formation_energy_with_spin_orbit_eV_per_atom": -0.39, "band_gap_with_spin_orbit_eV": 0.82, "least_direct_gap_with_spin_orbit_eV": 0.85, "dimensions_of_bonding": 3, "is_polar": false, "nearest_neighbours_Å": {"Hg–H": 1.86, "Hg–Bi": 2.88, "Cs–H": 3.17}, "neighbours": {"Cs1": "2 H at 3.40 Å (91° apart), 3 Hg (2 at 3.86 and 1 at 3.94 Å) and 4 Bi (2 at 3.99, 1 at 4.04 and 1 at 4.13 Å)", "Cs2": "3 H (1 at 3.17 and 2 at 3.33 Å), 3 Hg (2 at 3.81 and 1 at 3.86 Å) and 3 Bi (2 at 3.96 and 1 at 4.06 Å)", "Hg": "1 H at 1.86 Å, 2 Bi at 2.88 Å (Bi–Hg–Bi 115°) and 6 Cs (2 at 3.81, 3 at 3.86 and 1 at 3.94 Å)", "Bi": "2 Hg at 2.88 Å (115° apart) and 7 Cs at 3.96 to 4.13 Å", "H": "1 Hg at 1.86 Å and 5 Cs (1 at 3.17, 2 at 3.33 and 2 at 3.40 Å) [HHgCs₅ octahedron, angles 85 to 95°]"}, "lowest_mixture_of_other_formulas": [{"formula": "Cs4HgBi2", "space_group": "R-3m", "share_of_atoms": 0.35, "formation_energy_eV_per_atom": -0.53, "structure_is_from": "OQMD"}, {"formula": "Cs2HgH4", "space_group": "Pnma", "share_of_atoms": 0.35, "formation_energy_eV_per_atom": -0.23, "structure_is_by_analogy": true}, {"formula": "CsHgBi", "space_group": "P6_3/mmc", "share_of_atoms": 0.3, "formation_energy_eV_per_atom": -0.41, "structure_is_from": "OQMD"}], "energy_above_that_mixture_meV_per_atom": 14}, "structure": {"cell": {"a": 7.846, "b": 4.868, "c": 10.62, "beta": 108.25}, "sites": [["Cs", "2e", 0.2024, 0.25, 0.3992], ["Cs", "2e", 0.2145, 0.25, 0.965], ["Hg", "2e", 0.545, 0.25, 0.7612], ["Bi", "2e", 0.6613, 0.25, 0.2875], ["H", "2e", 0.7939, 0.25, 0.8234]], "relaxed_in": "r²SCAN+rVV10", "before_relaxation": {"source": "a calculated one from the Alexandria database", "space_group": "P2_1/m", "cell": {"a": 8, "b": 4.932, "c": 11.101, "beta": 109.81}, "sites": [["Cs", "2e", 0.2052, 0.25, 0.4006], ["Cs", "2e", 0.2221, 0.25, 0.9595], ["Hg", "2e", 0.5497, 0.25, 0.7623], ["Bi", "2e", 0.6601, 0.25, 0.2906], ["H", "2e", 0.7997, 0.25, 0.8304]]}}, "notes_on_the_results": {"notes": ["The formation energy is relative to bcc Cs, solid Hg, rhombohedral Bi and H₂ molecules.", "No moments survive from a start with parallel spins.", "The band gap is indirect, from Γ to the zone-boundary point k = (0.5, 0, 0). The least direct gap lies at the zone-boundary point k = (0.5, 0, 0). Here k is in the reciprocal axes of the conventional cell.", "Spin–orbit coupling changes the gap by at most a third, and on average narrows the direct gaps by under a third of the least one, so the bands are taken not to be inverted by it."], "on_the_method": {"known_error": "On compounds with a large volume per atom in our tests, it missed measured formation enthalpies by 0.06 eV per atom and volumes by 1.7% on average. Its competing phases and elements may have used any of our builds. Put on one zero, their energies agreed within 0.13 meV per atom in nine of ten, but about one magnetic run in fifty ended in another state."}}, "run_times": {"relaxation_and_ground_state": ["The learned potential PET-MAD, first guess at the structure, which DFT may not use (10 atoms): 17 s on 4 vCPUs (AMD EPYC).", "Our DFT code, r²SCAN+rVV10 single point, 2 runs (10 atoms): 17 s (36 k-points) and 24 s (24 k-points, spin-polarised) on 4 vCPUs (Intel Xeon).", "Our DFT code, r²SCAN+rVV10 single point (10 atoms, 128 k-points): 13 s on 16 vCPUs (Intel Xeon).", "Our DFT code, r²SCAN+rVV10 relaxation, 2 runs (10 atoms): 9 s (50 k-points, 8 steps) and 11 s (96 k-points, 2 steps) on 16 vCPUs.", "Our DFT code, r²SCAN+rVV10 single point with band energies, 2 runs (10 atoms, 60 k-points): 11 s (bands at 22 k-points) and 15 s (bands at 112 k-points) on 16 vCPUs (Intel Xeon).", "Our DFT code, r²SCAN+rVV10+SOC single point with band energies, 2 runs (10 atoms, 36 k-points): 19 s (bands at 13 k-points) and 27 s (with a search for the band edges over many further k-points) on 16 vCPUs (Intel Xeon).", "Together these used 32 vCPU-minutes."]}}